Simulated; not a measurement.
{"formula": "HgCdCl2", "space_group": "R-3m", "property": "spin–orbit splittings at the band edges", "method": {"name": "r²SCAN with spin–orbit coupling", "program": "dft", "known_error": "In our tests on 11 semiconductors with no atom heavier than tellurium, r²SCAN's split-off energies were typically 5% under the measured ones (in Carrier and Wei, arXiv:cond-mat/0403409), while its gaps are usually too narrow, and its spin splittings have had only one test against measurement (Sakano et al., arXiv:1205.3005)."}, "notes": ["The bands, and so the gap, were made self-consistent with spin–orbit coupling, with no atom moved.", "The crystal has an inversion, which with time reversal keeps every level twofold, so no band's spins are split.", "Coordinates of k are in the reciprocal axes of the conventional cell.", "The remaining notes are on the crystal's structure and ground state.", "The gap of a halide in r²SCAN+rVV10 is typically 25 to 35% too narrow, by our tests."], "structure": {"cell": {"a": 3.772, "c": 26.959}, "sites": [["Hg", "3a", 0, 0, 0], ["Cd", "3b", 0, 0, 0.5], ["Cl", "6c", 0, 0, 0.2212]], "relaxed_in": "r²SCAN+rVV10", "starting_structure": "a calculated one from the Alexandria database"}, "values": {"r²SCAN_gap_without_the_coupling_eV": 1.59, "r²SCAN_gap_with_the_coupling_eV": 1.59, "valence_top_at": "near k = (0.34, 0.32, 0.35)", "conduction_bottom_at": "zone-boundary point k = (0, 0, 1.5)", "valence_spin_splitting_meV": 0, "valence_spin_splitting_coefficient_α_eV_Å": 0, "conduction_spin_splitting_meV": 0, "conduction_spin_splitting_coefficient_α_eV_Å": 0}, "ground_state": {"method": "r²SCAN+rVV10", "program": "dft", "energy_above_hull_meV_per_atom": 77, "magnetic_order": "none"}, "notes_on_the_results": {"notes": ["Without the coupling, neither edge is a threefold level that lies clear of the other bands, so no split-off energy is given.", "The remaining notes are on the crystal's structure and ground state.", "The crystal's relaxation began in space group C2/m with 4 atoms in the primitive cell, and ended within 0.03 Å of the higher symmetry of space group R-3m."]}, "run_times": {"this_property": ["r²SCAN single point, 2 runs (4 atoms): 6 s (100 k-points) and 11 s (400 k-points) on 4 vCPUs (Intel Xeon).", "r²SCAN single point with band energies, 4 runs (4 atoms, 100 k-points): from 8 s (bands at 15 k-points) to 13 s (bands at 30 k-points) on 4 vCPUs (Intel Xeon), summing to 42 s.", "r²SCAN+SOC single point with band energies (4 atoms, 100 k-points, with a search for the band edges over many further k-points): 5 s on 16 vCPUs (AMD EPYC).", "Together these used 5.3 vCPU-minutes."]}}